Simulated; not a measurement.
{"fragment": "SiH3SiH2SiH2", "formula": "Si3H7", "covered_by": "N(CH3)2*, 6 in the cell, or 3.9 a nm²", "face": "TaSi₂(10-12)", "about": "Part of a network of reactions for the thermal atomic layer deposition of TaSi2 on itself. The slab was cut from the crystal at rev-vdW-DF2's lattice (a = 4.800, c = 6.586 Å), and is 7.6 Å thick, with its lowest 52% of atoms held and Si outermost. In rev-vdW-DF2 it had the lowest surface energy of 24 endings of 6 low-index faces that aren't polar, each in its smallest cell, at chemical potentials midway between those of the film's equilibria with its two neighbouring solids. In rev-vdW-DF2's tests of this slab with Cl, CO and an adatom, a finer k-mesh than the energies' moved an energy of adsorption by up to 0.009 eV (0.6%), a wider cell (where the site was the same) by 0.01 eV (0.7%), and more held layers by 0.06 eV (3.8%), where the percentages are of those energies' mean size.", "method": "Plane-wave PAW DFT in our DFT code. rev-vdW-DF2 made the structures and vibrations, from starts that learned potentials proposed, and r²SCAN+rVV10, optB88-vdW and RPBE are single points on those structures. optB88-vdW is close kin to rev-vdW-DF2, so their agreement shows little. RPBE has no dispersion, so it binds large fragments too weakly, to the slab and to each other. A star marks what is adsorbed. Energies are electronic, with no zero-point energy unless they say so. PET-MAD ran with D3 dispersion. The slab is Ta27Si60, with its lowest 45 atoms held, in a cell of 1.53 nm² by 25 Å, with a dipole correction. Its k-mesh is 2×2 shifted for structures and 3×3 shifted for energies, which are extrapolated from a Gaussian smearing of 0.2 eV. Each energy had a search for lower electronic states. rev-vdW-DF2's also tested for a magnet, and the other methods have spin only where it found one. In a bond or a structure the slab's atoms are marked (s) and the layer's (l), and z is from the slab's highest atom under the layer alone. Atoms count as bonded within 1.22 times the sum of their covalent radii plus 0.1 Å, and hollows of different stacking aren't told apart. Wavenumbers are with the slab held still, so by the reduced mass the stretch of a bond to one of its atoms is too low, by up to about half where that atom is much the lighter. The layer is held still too, so the stretch of a heavy atom's bond to one of its light atoms can be several times too low. The layer's copies are spectators, and whatever the equation names is added to them. Every structure has that same count, which stay whole on the slab but are arranged anew, and its energy is taken against the layer alone, as its own search arranged it, which needn't be the lowest way. What is added can squeeze the spectators into the rest of a small cell, which can cost more than on a wide face at this coverage. Only a metal atom that is added, bare or in a complex, may bond to spectators, and not if one of its ligands is their like. Any other bond to one counts as another species, and so as another step. Whether such a layer would form, or last at a process's temperature, isn't tested here.", "the_layer_alone_in_rev-vdW-DF2": {"copies_by_their_bonds": {"N to 1 Si and 1 Ta": 3, "N to 1 Si": 3}}, "known_errors": ["Against 9 binding energies of H, O and small molecules on Ru, Rh and Ir, derived from measurements, the mean absolute error was 0.33 eV (29% of the mean size) in rev-vdW-DF2, 0.49 (43%) in r²SCAN+rVV10, 0.33 (29%) in optB88-vdW and 0.29 (25%) in RPBE. In rev-vdW-DF2, all of them were too strong. RPBE's error is mostly that of NH₃ and two alkanes, which it binds too weakly or not at all. In rev-vdW-DF2, 7 differences between them of over 0.2 eV (0.61 on average) were 25% off, and 100% had the right sign. So rev-vdW-DF2 missed our pass mark (0.2 eV and 25%, with differences under 50% off and 85% right in sign). Trends between faces are barely tested. No measured case had a halogen, a precursor or a large ligand, or was on Mo or a compound.", "That check is of clean faces. Among spectators only two values were checked, water's binding among O on Ru and CO's barrier to burning among O on Rh (with 0.44 of a layer, against the measured 0.5), and the mean absolute error was 0.18 eV (20% of the mean size) in rev-vdW-DF2, 0.33 (37%) in r²SCAN+rVV10, 0.18 (21%) in optB88-vdW and 0.27 (30%) in RPBE. These are too few for a pass.", "A lower arrangement may exist. A fragment that is no step's reactant has seldom had such a start.", "Of 161 random states and tops on covered faces, a search twice as long from another seed found one lower by over 0.1 eV for 29 (18%), by 1.12 eV at most, and only a higher one for 25. It found one for 1 of the 2 that had none.", "In 14 random cases with no spin in the narrower cells, VASP's r²SCAN+rVV10 gave the saddles' heights over their two ends within 0.008 eV of this program's on average (1.0% of their mean size), and 0.04 eV at worst."], "search": "The learned potential PET-MAD relaxed 62 starts, and then 32 changes to the lowest. Some were set aside, as it broke up (8 starts); one of the slab's atoms left its site (1 start). Another learned potential relaxed the lowest again. DFT relaxed 3 of the proposed structures.", "reaction": "3 SiH4(g) → SiH3SiH2SiH2* + 2.5 H2(g)", "its_energy_eV": {"covered": {"rev-vdW-DF2": -0.26, "r²SCAN+rVV10": -0.43, "optB88-vdW": -0.04, "RPBE": 1.58, "range": "2.01 eV, 348% of their mean size (0.39 eV without RPBE)", "signs": "differ, but only by RPBE's"}, "clean": {"rev-vdW-DF2": -1.63, "r²SCAN+rVV10": -1.74, "optB88-vdW": -1.34, "RPBE": -0.37}}, "rise_from_the_clean_face_eV": {"rev-vdW-DF2": 1.37, "r²SCAN+rVV10": 1.31, "optB88-vdW": 1.3, "RPBE": 1.96, "range": "0.66 eV, 44% of their mean size (0.07 eV without RPBE)", "signs": "agree"}, "in_rev-vdW-DF2": {"bonded": "Si to 1 Si and 1 Ta; H to 1 Ta (×3); Si to 1 Si and 2 Ta", "bonded_on_the_clean_face": "Si to 1 Si and 1 Ta; H to 1 Ta (×3); Si to 1 Si and 2 Ta", "bonds_to_the_slab_Å": {"Si1–Si(s)": [2.32], "Si1–Ta(s)": [2.74], "H2–Ta(s)": [1.98], "Si7–Ta(s)": [2.61, 2.8], "Si7–Si(s)": [2.67], "H9–Ta(s)": [1.89], "H10–Ta(s)": [1.85]}, "own_bonds_Å": {"Si1–H2": 1.63, "Si1–H3": 1.49, "Si1–Si4": 2.31, "Si4–H5": 1.51, "Si4–H6": 1.5, "Si4–Si7": 2.35, "Si7–H8": 1.51, "Si7–H9": 1.69, "Si7–H10": 1.81}, "bader_charge_e": -0.82, "bader_charges_e": {"Si1": 0.98, "Si4": 1.26, "Si7": 1.15}, "work_function_eV": {"the_layer_alone": 3.4, "with_it": 3.67}, "wavenumbers_cm-1": "92 124 158 180 207 253 305 379 425 448 452 498 511 540 578 615 652 676 768 836 873 1238 1243 1308 1486 1619 2055 2079 2083 2204", "to_the_nearest_spectators_Å": ["H9–H(l) 1.98", "H8–H(l) 1.98", "H3–H(l) 2.05"], "structure_Å": "Si1 0.00 0.00 1.07; H2 -0.49 -1.45 0.52; H3 -1.27 0.40 1.73; Si4 1.87 -0.02 2.42; H5 1.61 0.90 3.59; H6 2.33 -1.34 2.98; Si7 3.53 0.87 1.00; H8 4.38 1.59 2.02; H9 2.90 2.36 0.52; H10 4.79 -0.42 0.88; Ta(s) -0.06 -1.19 -1.40; Si(s) 0.73 1.39 -0.65; Ta(s) 3.17 2.33 -1.36; Ta(s) 4.57 -0.49 -0.96; Si(s) 5.57 1.88 -0.40; H(l) 1.77 3.85 1.16; H(l) 6.22 1.00 2.46; H(l) -2.76 0.79 3.08"}, "doubts": ["Some of these results are doubtful; see the notes after them."], "notes_on_the_results": {"doubts": ["SiH3SiH2SiH2*, with the layer, moves an atom of the slab by about 0.79 Å, so it doesn't simply lie on the face as that was cut.", "In rev-vdW-DF2 2 of 3 starts of SiH3SiH2SiH2* didn't stay as they were. The lowest of those became SiH2SiH2SiH2* + H*, 0.24 eV below the given state, which may be short-lived.", "In rev-vdW-DF2 1 of 4 starts of SiH3SiH2SiH2* on the clean face didn't stay as they were. The lowest of those became SiH3SiHSiH* + 2 H*, 0.05 eV above the given state, which may be short-lived."]}, "run_times": ["a search for a fragment's layers with the learned potential PET-MAD (195 atoms): 5,855 s on 16 vCPUs (Intel Xeon).", "anneals by molecular dynamics, and relaxations with a learned potential, and not DFT (141 atoms): 106 s on one shared H100.", "relaxations with a learned potential, and not DFT, 2 runs (141 to 151 atoms): 1 to 2 s each on one shared H100.", "rev-vdW-DF2 relaxation of a slab in our DFT code, 8 runs (141 to 151 atoms): 194 to 355 s each on 16 vCPUs (AMD EPYC, Intel Xeon).", "rev-vdW-DF2 single point on a slab in our DFT code, with a search for lower electronic states, 3 runs (141 to 151 atoms): 39 to 672 s each on 16 vCPUs (AMD EPYC, Intel Xeon).", "a search for a fragment's poses with the learned potential PET-MAD (97 atoms): 766 s on 16 vCPUs (AMD EPYC).", "a search for a fragment's poses among spectators with the learned potential PET-MAD (151 atoms): 611 s on 16 vCPUs (AMD EPYC).", "r²SCAN+rVV10 single point on a slab in our DFT code, with a search for lower electronic states, 2 runs (141 to 151 atoms): 269 to 370 s each on 16 vCPUs (AMD EPYC).", "optB88-vdW single point on a slab in our DFT code, with a search for lower electronic states, 2 runs (141 to 151 atoms): 94 to 107 s each on 16 vCPUs (AMD EPYC).", "RPBE single point on a slab in our DFT code, with a search for lower electronic states, 2 runs (141 to 151 atoms): 76 to 116 s each on 16 vCPUs (AMD EPYC).", "rev-vdW-DF2 force constants of an adsorbate by finite differences in our DFT code, 2 runs (151 atoms): 1,733 to 1,937 s each on 16 vCPUs (Intel Xeon)."]}